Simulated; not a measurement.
{"formula": "RbLuMnTe3", "space_group": "Cmcm", "property": "magnetic ground state among collinear orders", "method": {"name": "r²SCAN+rVV10", "program": "dft", "known_error": "On insulators without a U in our tests, it told rightly whether a magnet has a net moment or is an antiferromagnet in 124 of 135, missed measured ordered moments by 0.4 μB on average, and gave an order to 9 of 22 that really have none. Its competing phases and elements may have used any of our builds. Put on one zero, their energies agreed within 0.13 meV per atom in nine of ten, but about one magnetic run in fifty ended in another state."}, "notes": ["The moments are spins alone, and a site's is that within a sphere whose radius is about 0.4 of its atom's shortest bond.", "The values with spin–orbit coupling rest on a further run, with no atom moved and the spins started along c. All the others leave it out.", "Without a U, the gap in r²SCAN+rVV10 of a compound with moments on an open d shell can be several times too narrow.", "With spin–orbit coupling a gap in r²SCAN+rVV10 is usually too narrow, so it needn't be nearer the real one than the gap without."], "caution": "Some of these results are doubtful; see the notes after them.", "values": {"magnetic_order": "antiferromagnetic", "kind_of_order_is_decided_in_this_method": true, "net_moment_μB_per_formula_unit": 0.0, "site_moments_μB": {"Mn": [4.23, -4.23]}, "with_spin_orbit": {"sizes_of_spin_moments_μB": {"Mn": 4.23}}, "without_it_on_the_same_k_points": {"sizes_of_spin_moments_μB": {"Mn": 4.23}}, "list_of_orders": [{"order": "the ground state's order (spins opposed in all of the Mn–Mn pairs at 4.38 Å, none at 5.89 Å and half at 8.28 Å)", "energy_meV_per_magnetic_atom": -69}, {"order": "spins opposed in all of the Mn–Mn pairs at 4.38 Å, half at 5.89 Å and half at 8.28 Å", "energy_meV_per_magnetic_atom": -56}, {"order": "spins opposed in none of the Mn–Mn pairs at 4.38 Å, all at 5.89 Å and none at 8.28 Å", "energy_meV_per_magnetic_atom": -44}, {"order": "spins opposed in all of the Mn–Mn pairs at 4.38 Å, all at 5.89 Å and half at 8.28 Å", "energy_meV_per_magnetic_atom": -43}, {"order": "parallel spins", "energy_meV_per_magnetic_atom": 0}]}, "structure": {"cell": {"a": 4.354, "b": 15.993, "c": 11.491}, "sites": [["Rb", "4c", 0, 0.2527, 0.25], ["Lu", "4a", 0, 0, 0], ["Mn", "4c", 0, 0.5387, 0.25], ["Te", "4c", 0, 0.9355, 0.25], ["Te", "8f", 0, 0.3727, 0.5521]], "relaxed_in": "r²SCAN+rVV10", "starting_structure": "a calculated one, made by putting other elements into a structure from the Materials Project or the Crystallography Open Database and relaxing it with the learned potential PET-OMat"}, "ground_state": {"method": "r²SCAN+rVV10", "program": "dft", "energy_above_hull_meV_per_atom": 0}, "notes_on_the_results": {"notes": ["By their coarse meshes of k-points, the list's energies can be several meV off.", "Spins are opposed in all of the Mn–Mn pairs at 4.35 Å and in none at 5.88 Å. The spins form alternating (110) layers, 4.2 Å apart.", "This is the lowest state found from nine collinear starts. The list's distances and energies, per Mn, are from rougher runs with fewer k-points, on the structure relaxed from parallel spins. With the two compared states relaxed and with the full k-points, this state lies 71 meV per Mn below parallel spins. The list leaves out further states, from −43 up.", "The ground state's band edges weren't searched for again with spin–orbit coupling, so its gap with that may be too wide."]}}